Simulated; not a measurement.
{"series": "Reduction of M(V) with 1 × chloride, at a net charge of −2, to M(IV), with a proton for each electron", "what_changes": "the element M", "about": "These values are gathered from the members' own records, and the series may have further members that aren't given here. A pair of members is compared in the methods that have both. The methods disagree on it if two put it in opposite orders, each by more than any stated margin, and it's otherwise too close to tell if one is within that margin. Signs are counted likewise. A percentage is null where the mean size is within the margin. Agreement between methods doesn't show that they're right.", "quantities": [{"quantity": "standard potential against the hydrogen electrode, in V, with 12 outer waters", "methods_and_checks": ["Single points in def2-TZVPD and SMD water, with any CCSD(T) in a local approximation (DLPNO) and near its basis limit, on B3LYP-D4's structures and vibrations of the lowest forms that a learned potential proposed, at 25 °C. Any CCSD(T) has ωB97M-V's outer waters. All methods share their arrangements, which scatter by about 6 kJ/mol a solute, so small differences between members may be chance. Against 76 potentials that were measured, or follow from measured constants, ωB97M-V's values with 12 outer waters were 0.20 V off on average (34% of their mean size), with a mean error of +0.12. The other methods' average misses were: PBE0-D3(BJ) 0.19, r²SCAN-D4 0.31, CCSD(T) 0.08 (on 12). Between like-charged cases that differ only in the ion or the ligand, the 104 changes were off by 35% of their measured mean size, and 96% of the 83 of 0.2 V or more had the right sign. Within one oxidation state, the 46 changes were off by 14% of their measured mean size, and 100% of the 35 of 0.2 V or more had the right sign. The check of ωB97M-V, whose marks were 0.3 V, 50% and 85%, was passed."], "members": [{"member": "V", "note": "[VO₃Cl]²⁻ + H₂O + H⁺ + e⁻ ⇌ [VOCl(OH)₃]²⁻.", "ωB97M-V": 0.7, "PBE0-D3(BJ)": 0.47, "r²SCAN-D4": -0.05}, {"member": "Mo", "note": "[MoO₂Cl(OH)₂]²⁻ + H₂O + H⁺ + e⁻ ⇌ [MoCl(OH)₅]²⁻.", "ωB97M-V": 0.13, "PBE0-D3(BJ)": -0.12, "r²SCAN-D4": -0.33}], "agreement": {"margin": 0.05, "all methods": {"on_each_member's_sign": {"agree": 0, "disagree": 1, "too_close_to_tell": 1}, "on_each_pair's_order": {"agree": 1, "disagree": 0}}, "PBE0-D3(BJ) against ωB97M-V": {"on_each_member's_sign": {"agree": 1, "disagree": 1}, "on_each_pair's_order": {"agree": 1, "disagree": 0}, "mean_difference": -0.24, "mean_absolute_difference_as_percent_of_the_mean_size": 57.8, "mean_absolute_difference_in_changes_between_members_as_percent_of_their_mean_size": 3.5}, "r²SCAN-D4 against ωB97M-V": {"on_each_member's_sign": {"agree": 0, "disagree": 1, "too_close_to_tell": 1}, "on_each_pair's_order": {"agree": 1, "disagree": 0}, "mean_difference": -0.605, "mean_absolute_difference_as_percent_of_the_mean_size": 145.8, "mean_absolute_difference_in_changes_between_members_as_percent_of_their_mean_size": 50.9}}}, {"quantity": "standard potential against the hydrogen electrode, in V, with no outer waters", "methods_and_checks": ["Single points in def2-TZVPD and SMD water, with any CCSD(T) in a local approximation (DLPNO) and near its basis limit, on B3LYP-D4's structures and vibrations of the lowest forms that a learned potential proposed, at 25 °C. Each species' form was chosen by ωB97M-V, allowing for outer waters, and so needn't be its lowest without them, or in another method. Against 76 potentials that were measured, or follow from measured constants, ωB97M-V's values with no outer waters were 0.47 V off on average (83% of their mean size), with a mean error of +0.43. The other methods' average misses were: PBE0-D3(BJ) 0.36, r²SCAN-D4 0.27, LC-ωPBE-D3(BJ) 0.44, CCSD(T) 0.29 (on 12). Between like-charged cases that differ only in the ion or the ligand, the 104 changes were off by 29% of their measured mean size, and 99% of the 83 of 0.2 V or more had the right sign. Within one oxidation state, the 46 changes were off by 18% of their measured mean size, and 100% of the 35 of 0.2 V or more had the right sign. The check of ωB97M-V, whose marks were 0.3 V, 50% and 85%, was missed."], "members": [{"member": "V", "note": "[VO₃Cl]²⁻ + H₂O + H⁺ + e⁻ ⇌ [VOCl(OH)₃]²⁻.", "ωB97M-V": 0.63, "PBE0-D3(BJ)": 0.42, "r²SCAN-D4": -0.05, "LC-ωPBE-D3(BJ)": 0.58}, {"member": "Mo", "note": "[MoO₂Cl(OH)₂]²⁻ + H₂O + H⁺ + e⁻ ⇌ [MoCl(OH)₅]²⁻.", "ωB97M-V": -0.2, "PBE0-D3(BJ)": -0.38, "r²SCAN-D4": -0.6, "LC-ωPBE-D3(BJ)": -0.13}], "agreement": {"margin": 0.05, "all methods": {"on_each_member's_sign": {"agree": 1, "disagree": 0, "too_close_to_tell": 1}, "on_each_pair's_order": {"agree": 1, "disagree": 0}}, "PBE0-D3(BJ) against ωB97M-V": {"on_each_member's_sign": {"agree": 2, "disagree": 0}, "on_each_pair's_order": {"agree": 1, "disagree": 0}, "mean_difference": -0.195, "mean_absolute_difference_as_percent_of_the_mean_size": 47.0, "mean_absolute_difference_in_changes_between_members_as_percent_of_their_mean_size": 3.6}, "r²SCAN-D4 against ωB97M-V": {"on_each_member's_sign": {"agree": 1, "disagree": 0, "too_close_to_tell": 1}, "on_each_pair's_order": {"agree": 1, "disagree": 0}, "mean_difference": -0.54, "mean_absolute_difference_as_percent_of_the_mean_size": 130.1, "mean_absolute_difference_in_changes_between_members_as_percent_of_their_mean_size": 33.7}, "LC-ωPBE-D3(BJ) against ωB97M-V": {"on_each_member's_sign": {"agree": 2, "disagree": 0}, "on_each_pair's_order": {"agree": 1, "disagree": 0}, "mean_difference": 0.01, "mean_absolute_difference_as_percent_of_the_mean_size": 14.5, "mean_absolute_difference_in_changes_between_members_as_percent_of_their_mean_size": 14.5}}}]}